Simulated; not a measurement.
{"formula": "BaCu2P4", "space_group": "Fddd", "property": "orbital make-up of the electronic states", "method": {"name": "r²SCAN, with Löwdin's projections of the states", "program": "our DFT code", "known_error": "In our tests on 61 crystals, our DFT code and VASP agreed within 0.05 eV on a centre and 1 point on a share nine times in ten, but another choice of orbitals often changes a share by 10 to 60% of itself, and typically moves a centre by 0.1 eV, or by 0.3 for an early metal's d and 0.7 for a metal's p."}, "notes": ["Our DFT code projects the states on free atoms' orbitals, made orthogonal by Löwdin's method, and our own script averages over energy, so counts and shares are approximate.", "A shell's centre is the mean energy of the middle 80% of its filled states, over all its element's atoms, and its marks are the means around their 10% and 90% points. Its count includes its share of the bonds, so a formally empty shell has one too.", "Energies are from the Fermi level, and states are counted down to −12 eV, or −17 for Ba 5p and P 3p. A shell may have gaps between its marks, so its centre is a mean and needn't be a level. Weight in a distant band can pull a mark far out, and the centre too.", "Densities of states are of both spins, and are converged to about 5%, except beside narrow peaks and in dips. Those at the Fermi level are averaged over about 0.1 eV, so beside a steep edge they take in its tail.", "The rest of the states lies in shells that aren't named, such as most elements' outer s, or in no orbital, as between the atoms. Most metals' empty p shells aren't projected on, so their neighbours' counts and shares take in part of that weight.", "The empty d shell of Ba is projected on for the shares, and not for the counts.", "The d shell of Ba is wide enough to take in part of the neighbours' states, so its weight at the Fermi level can be too high.", "These states are calculated without spin–orbit coupling, which would split Ba 5p."], "structure": {"origin_choice": 2, "cell": {"a": 5.436, "b": 10.205, "c": 18.949}, "sites": [["Ba", "8a", 0.125, 0.125, 0.125], ["Cu", "16g", 0.125, 0.125, 0.5033], ["P", "32h", 0.0578, 0.3154, 0.5707]], "relaxed_in": "r²SCAN", "starting_structure": "a calculated one from the Materials Project"}, "values": {"filled_shells": {"Ba 5p": {"electrons_per_atom": 6.0, "centre_eV": -13.69, "lower_mark_eV": -14.5, "upper_mark_eV": -12.3}, "Cu 3d": {"electrons_per_atom": 9.7, "centre_eV": -3.56, "lower_mark_eV": -4.9, "upper_mark_eV": -2.2}, "P 3p": {"electrons_per_atom": 3.9, "centre_eV": -4.42, "lower_mark_eV": -9.1, "upper_mark_eV": -1.2}}, "states_at_the_fermi_level_per_eV_per_atom": 0.11, "mean_states_per_eV_per_atom_in_ranges_from_the_fermi_level": {"−1.5 to 0 eV": 0.29, "−0.3 to 0 eV": 0.16, "0 to 0.3 eV": 0.1, "0 to 1.5 eV": 0.24}, "shares_at_the_fermi_level_percent": {"P 3p": 56, "Cu 3d": 11, "Ba 5d": 11, "the rest": 22}, "states_at_the_fermi_level_per_eV_per_atom_of_its_element": {"Ba 5d": 0.079, "Cu 3d": 0.042, "P 3p": 0.1}}, "ground_state": {"method": "r²SCAN", "program": "our DFT code", "energy_above_hull_meV_per_atom": 0, "magnetic_order": "none"}, "notes_on_the_results": {"notes": ["Within 1.5 eV of the Fermi level the density of states, per eV and atom and averaged over about 0.1 eV, is highest (0.57) at the lower end of that range. Within 1.5 eV of the Fermi level it is lowest (0.095) at +0.05 eV."]}, "run_times": {"this_property": ["Our DFT code, r²SCAN single point with density of states, 2 runs (14 atoms, 8×8×8 k-mesh, 14×14×14 k-mesh for the density of states): 58 to 65 s each on 16 vCPUs (AMD EPYC).", "Of these, the runs added for the analysis of the shells used 15 vCPU-minutes.", "Of these, the runs added for the analysis of the Fermi level used 17 vCPU-minutes."]}}